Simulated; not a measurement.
{"formula": "Zr6Co16Ge7", "space_group": "Fm-3m", "property": "magnetocrystalline anisotropy and orbital moments", "method": {"name": "r²SCAN with spin–orbit coupling, by second variation with a local stand-in for r²SCAN's exchange–correlation kernel in the spins' response", "program": "dft", "known_error": "We haven't tested its orbital moments against measurements."}, "notes": ["Orbital moments are means over a site's atoms, within atomic spheres, in second variation, and positive where parallel to the atom's spin.", "The finest k-mesh has 125 points, with 210 empty bands and a smearing of 0.1 eV.", "The remaining notes are on the crystal's structure and ground state.", "r²SCAN puts the magnetic metals Cr, Fe and Co too low in energy beside many of their compounds, so one that has been made can seem unstable, most of all where that element is among its competing phases.", "r²SCAN can give a metal moments that are too large, or that the real one lacks, and can choose the wrong order."], "values": {"anisotropy_constant_MJ_per_m3": null, "orbital_moments_μB": {"spins along a": {"Co1": 0.043, "Co2": 0.048}}}, "structure": {"cell": {"a": 11.574}, "sites": [["Zr", "24e", 0.2907, 0, 0], ["Co", "32f", 0.1206, 0.1206, 0.1206], ["Co", "32f", 0.3258, 0.3258, 0.3258], ["Ge", "4a", 0, 0, 0], ["Ge", "24d", 0, 0.25, 0.25]], "relaxed_in": "r²SCAN", "starting_structure": "a calculated one from the Materials Project"}, "ground_state": {"method": "r²SCAN", "program": "dft", "energy_above_hull_meV_per_atom": 37, "magnetic_order": "antiferromagnetic"}, "notes_on_the_results": {"notes": ["In the calculated order, spins are parallel out to 2.53 Å, and opposed in all of the Co1–Co1 pairs at 2.79 Å and in none at 3.95 Å. An element's sites are numbered as they come in the structure. The real crystal's pattern can be another.", "Spin–orbit coupling is added to the collinear state by second variation. In r²SCAN the spin moments within atomic spheres are Co1 ±0.97, Co2 ±1.36 μB.", "The crystal and its order are cubic, so to second order in the coupling no direction is favoured. The fourth-order constant that is left isn't calculated. In a metal it is usually some hundredths of a MJ/m³, but can be much more where an atom has a large orbital moment."]}, "run_times": {"this_property": ["r²SCAN single point with force-theorem magnetic anisotropy (29 atoms, 5×5×5 k-mesh, spin-polarised): 2.7 min on 16 vCPUs (AMD EPYC)."]}}